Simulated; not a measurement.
{"formula": "Pd3P2S8", "space_group": "P-3m1", "property": "barrier to an ion's migration", "of": {"ion": "Pd", "charge": 2, "mechanism": "vacancy", "path": "the easiest"}, "method": {"name": "r²SCAN+rVV10 in a supercell, on paths from nudged elastic bands in the learned potential PET-MAD", "program": "The DFT code, with UPET 0.3.1 and ASE 3.30 for the paths", "known_error": "For doubly charged ions in crystals without moments we have compared only four barriers with measurements, which plain r²SCAN missed by 0.1 to 0.3 eV, three of them too low."}, "notes": ["The barrier is the least energy, above the lowest form of one isolated vacancy, at which the hops that were found join into an endless path. The energy to make the vacancy, its binding to other defects, and zero-point motion are left out.", "The potential's own figures and the size corrections come from structures that the learned potential PET-MAD relaxed and DFT didn't. The potential was trained on r²SCAN, and has no notion of charge.", "Each energy has its own size correction, for the strain between the defect and its periodic copies, which the potential finds in a cell of 234 atoms. By a sum over point charges, the charge's interaction with its copies makes the barrier too high by about 0.5 eV divided by the static permittivity, which wasn't calculated.", "The search follows a limited number of forms and hops, and can miss a lower path.", "Fixed settings of the search for hops, unless a run says otherwise: BFGS relaxes the defect's forms to 0.015 eV/Å or for 150 steps, whichever comes first. Each hop is first relaxed halfway along, in up to 5 of the roomiest ways past the atoms in between. Only hops that may bear on a barrier, and a few more, get a band, by one of those ways. Another way gets one only if its middle lies below that band's top, so a lower way can be missed. A band starts with 5 to 9 images between its ends, and has springs of 1 eV/Å² and the improved tangent. FIRE moves it to 0.3 eV/Å or for 25 steps, and then, with its top image climbing and looser limits for the others, to 0.04 eV/Å or for 80 steps. A band that passes a resting place is split there. A top image that hasn't settled is then moved on its own, by BFGS. A hop is given up if its ends relax to other places, if over 0.12 eV/Å is left on its top image, or if an atom jumps over 2.2 Å between images. In a larger cell BFGS relaxes each form and saddle to 0.01 eV/Å or for 110 steps, with a saddle kept from moving along its unstable mode, or along its band if none is found. It counts as lost there if its fastest atom's distance to one of its 4 nearest neighbours changes by over 0.3 Å. Any band still running 120 minutes into the search is stopped, and so is any relaxation at 180 minutes.", "Fixed settings of the denser bands in PET-MAD: up to 12 hops that still have no saddle, and may decide the easiest path or the barrier that was asked for, get such bands from two starts, and keep the lower. Those have 7 to 35 images between their ends, whatever number the run has set, and springs of 5 eV/Å². FIRE moves them whole for up to 250 steps, and only then do their top images climb, by BFGS. They are given up 220 minutes into the search, and in this potential the search's other two limits on time are 180 minutes longer than usual.", "Fixed settings of DFT's correction of a hop: it takes up to 10 quasi-Newton steps, which start from the potential's force constants and move no atom over 0.2 Å. They end once the next is predicted to change the energy by under 0.02 eV, or 0.06 after the last that is allowed, and that change is added. A saddle whose first forces reach 0.15 eV/Å (rms) is also tested by a step off it, if any step is left.", "The remaining notes are on the crystal's structure and ground state.", "The gap in r²SCAN+rVV10 is typically 20 to 30% too narrow, by our tests."], "caution": "Some of these results are doubtful; see the notes after them.", "values": {"barrier_eV": 1.47, "path_crosses_the_crystal": "in the ab plane", "hops_calculated_in_DFT": [{"between": "two Pd sites", "length_Å": 3.44, "direction": "along a", "saddle_above_the_lowest_form_eV": 1.47}], "neighbours_of_the_moving_ion": {"at_the_limiting_saddle": "3 S at 2.27 to 2.51 Å, 2 more S at 2.73 to 2.98 Å and 2 P at 3.08 to 3.49 Å", "nearest_other_atom_there": "Pd at 3.29 Å", "nearest_S_there_had_they_not_moved": "1.98 to 3.03 Å", "nearest_S_when_it_is_on_its_lattice_site": "4 at 2.35 Å"}, "size_correction_in_the_barrier_eV": -0.03, "by_the_learned_potential_alone": {"barrier_eV": 1.43, "energies_along_the_limiting_hop_without_size_correction_eV": [0.0, 0.34, 1.45, 1.07, 0.8, 1.07, 1.46, 0.38, 0.01], "limiting_hop_bows_by_Å": 0.7}}, "structure": {"cell": {"a": 6.882, "c": 7.242}, "sites": [["Pd", "3e", 0.5, 0, 0], ["P", "2d", "1/3", "2/3", 0.3333], ["S", "2d", "1/3", "2/3", 0.5972], ["S", "6i", 0.1794, 0.8206, 0.1872]], "relaxed_in": "r²SCAN+rVV10", "starting_structure": "a measured one from the Crystallography Open Database"}, "ground_state": {"method": "r²SCAN+rVV10", "program": "dft", "energy_above_hull_meV_per_atom": 0, "magnetic_order": "none"}, "notes_on_the_results": {"notes": ["The supercell has 78 atoms and repeats every 11.9 Å, with the crystal's lattice held. The vacancy is made by removing Pd²⁺, against a uniform background charge, so no polaron goes with it.", "In the potential, and before any correction for the cell's size, the limiting hop has a resting place on the way, 0.65 eV below the saddle.", "The vacancy and the saddle were both started with a spin, and ended with none.", "On the potential's vacancy and saddle, r²SCAN+rVV10 found forces of 0.14 eV/Å (rms). Relaxing them in r²SCAN+rVV10 moved atoms by up to 0.15 Å. That took 1 step for the vacancy and 1 step for the saddle.", "No barrier is given for all three directions, since Pd's sites don't join up in all three directions by hops of up to 6.3 Å, the longest that the search follows.", "For such a defect a potential can be much farther from DFT than for a simple ion in a salt. To the potential this lattice is squeezed, with a mean pressure of 1.0 GPa, which can shift its own values.", "In the supercell the potential has 1.46 eV for the saddle that limits its own easiest path, and on the same structures, with no atom moved, a second potential, PET-OMat, has 1.28 eV."]}, "run_times": {"this_property": ["The learned potential PET-MAD, relaxations and nudged elastic bands for a vacancy's hops, then single points of the smaller cell in PET-OMat (77 atoms, at least 1 path, minima and saddles relaxed again with 233 atoms): 8.3 min on 16 vCPUs (Intel Xeon).", "The learned potential PET-MAD, finite-difference Hessian to precondition DFT's steps, 2 runs (77 atoms): 75 to 79 s each on 4 vCPUs (AMD EPYC).", "r²SCAN+rVV10 single point, 5 runs (77 atoms, 1 k-point, spin-polarised, charged cell): 14 to 51 s each on 16 vCPUs, summing to 2.7 min.", "Together these used 3.1 vCPU-hours."]}}